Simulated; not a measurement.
{"formula": "CsCu3TiS4", "space_group": "P2_1/m", "property": "Bader charges", "method": {"name": "r²SCAN, with Bader's analysis of the density", "program": "our DFT code", "known_error": "In our tests on over 100 crystals, our DFT code's and VASP's mean charges of an element differed by 0.01 e in the median, and by about 0.3 e at most, in perchlorates, where our DFT code's match a calculation with all the electrons."}, "notes": ["Sites are numbered by element in the order of the structure's list, and are given only where an element's atoms differ by 0.05 e or more.", "A Bader charge is not an oxidation state: in a salt it's usually smaller, and in an alloy it also counts how the atoms share the space.", "Our own script averages the atoms' charges, and gives any maximum of the density on a bond between two like atoms of a non-metal or metalloid to those atoms.", "The remaining notes are on the crystal's structure and ground state.", "r²SCAN puts Cu's and Ag's filled d levels too high, so such a compound's gap is typically 0.6 to 1.1 eV too narrow, and can close."], "values": {"mean_charges_e": {"Cs": 0.85, "Cu": 0.47, "Ti": 1.7, "S": -0.99}, "charges_of_unlike_sites_e": {"Cu1": 0.43, "Cu2": 0.49, "S1": -1.0, "S2": -1.05, "S3": -0.96}, "mean_basin_volumes_Å3": {"Cs": 38.8, "Cu": 13.1, "Ti": 9.8, "S": 28.8}}, "structure": {"cell": {"a": 5.561, "b": 7.524, "c": 10.069, "beta": 105.68}, "sites": [["Cs", "2e", 0.2005, 0.25, 0.3743], ["Cu", "2e", 0.6471, 0.25, 0.7972], ["Cu", "4f", 0.2697, 0.5054, 0.004], ["Ti", "2e", 0.1461, 0.25, 0.7949], ["S", "2e", 0.0161, 0.25, 0.9964], ["S", "2e", 0.8127, 0.25, 0.6136], ["S", "4f", 0.3902, 0.0028, 0.7997]], "relaxed_in": "r²SCAN", "starting_structure": "a calculated one from the Open Quantum Materials Database"}, "ground_state": {"method": "r²SCAN", "program": "our DFT code", "energy_above_hull_meV_per_atom": 9, "magnetic_order": "none"}, "notes_on_the_results": {"notes": ["The remaining notes are on the crystal's structure and ground state.", "The crystal lies 9 meV per atom above another structure of this formula, one from our own calculations in space group Pma2."]}, "run_times": {"this_property": ["Our DFT code, r²SCAN single point with Bader charges (18 atoms, 96 k-points): 18 s on 16 vCPUs (Intel Xeon)."]}}